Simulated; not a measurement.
{"formula": "InTiSnCl6", "space_group": "C2", "property": "magnetic ground state among collinear orders", "method": {"name": "r²SCAN+U+rVV10 (U = 1.4 eV on Ti)", "program": "dft", "known_error": "On oxides and halides with a U in our tests, it told rightly whether a magnet has a net moment or is an antiferromagnet in 158 of 184, missed measured ordered moments by 0.3 μB on average, and gave an order to 10 of 11 that really have none. Its competing phases and elements may have used any of our builds. Put on one zero, their energies agreed within 0.13 meV per atom in nine of ten, but about one magnetic run in fifty ended in another state."}, "notes": ["The moments are spins alone, and a site's is that within a sphere whose radius is about 0.4 of its atom's shortest bond.", "The values with spin–orbit coupling rest on a further run, with no atom moved and the spins started along c. All the others leave it out.", "In our tests on five chlorides and bromides, the gap in r²SCAN with a U was up to 1.5 eV too narrow.", "A U can give moments to a compound with one d electron that really has none, as it does the metal SrVO₃, and VO₂, whose ions really pair.", "With a U, an order of the d orbitals can distort a crystal far more than it really does."], "caution": "Some of these results are doubtful; see the notes after them.", "values": {"magnetic_order": "ferromagnetic", "kind_of_order_is_decided_in_this_method": false, "net_moment_μB_per_formula_unit": 1.0, "magnetisation_T": 0.046, "site_moments_μB": {"Ti": 0.83}, "with_spin_orbit": {"sizes_of_spin_moments_μB": {"Ti": 0.83}, "net_spin_moment_μB_per_formula_unit": 1.0}, "without_it_on_the_same_k_points": {"sizes_of_spin_moments_μB": {"Ti": 0.83}, "net_spin_moment_μB_per_formula_unit": 1.0}, "list_of_orders": [{"order": "parallel spins", "energy_meV_per_magnetic_atom": 0}, {"order": "spins opposed in all of the Ti–Ti pairs at 6.25 Å and none at 6.56 Å", "energy_meV_per_magnetic_atom": 0.1}, {"order": "spins opposed in none of the Ti–Ti pairs at 6.25 Å and half at 6.56 Å", "energy_meV_per_magnetic_atom": 0.2}, {"order": "spins opposed in all of the Ti–Ti pairs at 6.25 Å and half at 6.56 Å", "energy_meV_per_magnetic_atom": 0.4}]}, "structure": {"cell": {"a": 7.623, "b": 10.672, "c": 6.252, "beta": 93.62}, "sites": [["In", "2a", 0, 0, 0], ["Ti", "2b", 0, 0.3271, 0.5], ["Sn", "2b", 0, 0.6904, 0.5], ["Cl", "4c", 0.1428, 0.4986, 0.7168], ["Cl", "4c", 0.1827, 0.1721, 0.711], ["Cl", "4c", 0.2109, 0.3206, 0.2379]], "relaxed_in": "r²SCAN+U+rVV10 (U = 1.4 eV on Ti)", "starting_structure": "a calculated one from the Alexandria database"}, "ground_state": {"method": "r²SCAN+U+rVV10", "program": "dft", "energy_above_hull_meV_per_atom": 54}, "notes_on_the_results": {"notes": ["By their coarse meshes of k-points, the list's energies can be several meV off.", "The lowest orders that were compared lie within 1 meV per magnetic atom of each other, so in this method the crystal would order only below about 10 K, if at all, unless other pairs of spins couple more strongly.", "The crystal's relaxation moved far from the starting structure.", "The crystal's relaxation began in space group P312 with 9 atoms in the primitive cell, and didn't keep that symmetry.", "The magnetic order is undecided, since the lowest states are too close to rank with confidence. One of them has opposed spins and no net moment, and the values are for another.", "This is the lowest state found from 11 collinear starts. The list's distances and energies, per Ti, are from rougher runs with fewer k-points, on the structure relaxed from parallel spins. With the full k-points, and relaxed only where that promised a gain, the best other state lies 0.2 meV per Ti higher. The gap depends on the order: in r²SCAN+U+rVV10 and on the same k-points, another state, with opposed spins and no net moment, has a gap that is 0.13 eV wider. In the rougher runs, an opposed order at +0.4 meV per Ti has a gap in r²SCAN+U+rVV10 that is 0.19 eV wider than parallel spins'. The list leaves out further states, from +0.6 up.", "The electrons with a U may settle in several states, and this is the lowest that a search found in this cell. The orbitals with a U have less symmetry than the starting structure, and the atoms were free to follow. A run that starts from free atoms' orbitals, with high parallel spins, ends instead in a metal. That lies 40 meV per atom above the lowest state that a search of the orbitals finds, with both on a starting guess that a learned potential had relaxed and DFT hadn't."]}}